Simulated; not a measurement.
{"formula": "Pd4CuAs2", "space_group": "P4/mmm", "property": "plasma frequency and Fermi velocity", "method": {"name": "r²SCAN", "program": "The DFT code and BoltzTraP2 26.3.1", "known_error": "In our tests on 28 metals, its plasma frequencies missed the measured ones by 13% in the median and were mostly too high, most of all in the magnets Fe and FeSn, at 1.7 and 2.6 times the measured."}, "notes": ["BoltzTraP2 interpolated the bands from 450 irreducible k-points. The sums over the Fermi surface are at 300 K, without spin–orbit coupling. The plasma frequency is Drude's, unscreened. All electrons are taken to have one mean free path λ, which isn't calculated. Correlations that make electrons heavier are left out."], "structure": {"cell": {"a": 4.079, "c": 6.513}, "sites": [["Pd", "4i", 0, 0.5, 0.2681], ["Cu", "1a", 0, 0, 0], ["As", "1b", 0, 0, 0.5], ["As", "1c", 0.5, 0.5, 0]], "relaxed_in": "r²SCAN", "starting_structure": "a calculated one from the Alexandria database"}, "values": {"plasma_frequency_eV": 5.01, "rms_fermi_velocity_1e5_m_per_s": 4.36, "resistivity_times_mean_free_path_1e-16_ohm_m2": 9.81, "lowest_plasma_frequency_eV": 4.82, "highest_plasma_frequency_eV": 5.37, "resistivity_times_mean_free_path_along_best_axis_1e-16_ohm_m2": 9.62, "resistivity_times_mean_free_path_along_worst_axis_1e-16_ohm_m2": 10.2}, "ground_state": {"method": "r²SCAN", "program": "dft", "energy_above_hull_meV_per_atom": 92, "magnetic_order": "none"}, "notes_on_the_results": {"notes": ["The plasma frequency is 4.82 eV in the ab plane and 5.37 along c, with a root mean square of 5.01. On their own k-mesh, these sums have 0.78 states per eV and atom at the Fermi level.", "The resistivity times λ is 9.62 × 10⁻¹⁶ Ω m² in the ab plane and 10.2 along c, with a harmonic mean of 9.81."]}, "run_times": {"this_property": ["r²SCAN single point with band energies, 2 runs (7 atoms, 384 k-points): 21 s (bands at 75 k-points) and 27 s (bands at 180 k-points) on 4 vCPUs (Intel Xeon).", "r²SCAN single point with band energies, 3 runs (7 atoms, 384 k-points): from 9 s to 12 s (both of those: bands at 320 k-points) on 16 vCPUs, summing to 32 s.", "BoltzTraP2, band interpolation and Boltzmann transport, 3 runs (7 atoms, 5 bands): from 5 s (180 irreducible k-points) to 7 s (450 irreducible k-points) on 4 vCPUs (AMD EPYC), summing to 18 s.", "Together these used 13 vCPU-minutes."]}}